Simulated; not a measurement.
{"formula": "Cs2KSmCl6", "space_group": "Fm-3m", "property": "Seebeck coefficient against doping and temperature", "of": {"carriers": "electrons"}, "method": {"name": "Boltzmann equation at a constant relaxation time, on r²SCAN's bands with spin–orbit coupling and without rVV10", "program": "VASP 6.6.1 and BoltzTraP2 26.3.1", "known_error": "In our only tests with gaps over 1 eV in r²SCAN, on three oxides and TiCoSb, whose gaps reach 2.2 eV, it fell short of all 14 measured coefficients, typically by a third."}, "notes": ["The bands are VASP's, with its own PAW files, since our DFT code can't give spin–orbit coupling with the PAW files that we made to hold 4f in the core. So their gap without the coupling can differ from the ground state's.", "BoltzTraP2 interpolated the bands from 24 k-points that symmetry leaves distinct, and misses further points near the edges by about 1 meV.", "Each mass is that of one parabolic band with as many electrons and the same conductivity or Seebeck coefficient.", "While one sign of carrier conducts, the coefficient depends on how the relaxation time changes with energy, and not on its length. The second set of values has scattering in proportion to the density of states, which in doped crystals missed measurements by more, nearly always falling short, and sometimes had the wrong sign.", "The highest power factor is sought among the dopings of 10¹⁷ to 10²¹ per cm³ that give the coefficient the carriers' own sign, and leave the Fermi level within 0.5 eV of the gap.", "Doping only moves the Fermi level in the static crystal's bands, which is crude at 10²¹ per cm³. Phonon drag and polarons are left out, and whether the crystal can be so doped or so heated isn't calculated.", "The remaining notes are on the crystal's structure and ground state.", "A real form can lie above another if it is made at high pressure or temperature. DFT can also misrank two forms, as r²SCAN puts rutile above anatase, and hcp Co above bcc.", "Sm is calculated as trivalent, with its 4f electrons held in the core, so their moment and levels are left out. Its PAW file is pslibrary's, regenerated with an added f projector that was set by agreement with VASP.", "Sm's empty 4f level may really lie below the conduction band, and narrow the gap.", "The gap in r²SCAN+rVV10 is usually too narrow, unless a real 4f level lies inside it."], "values": {"net_doping_per_cm3": [1e+18, 1e+19, 1e+20, 1e+21], "seebeck_coefficient_microvolt_per_K": {"300 K": [-631, -434, -245, -98], "600 K": [-729, -531, -335, -149], "900 K": [-772, -573, -375, -181]}, "seebeck_coefficient_with_scattering_by_density_of_states_microvolt_per_K": {"300 K": [-552, -355, -170, -39], "600 K": [-656, -458, -263, -90], "900 K": [-719, -521, -325, -142]}, "conductivity_over_relaxation_time_1e18_per_ohm_m_s": {"300 K": [0.017, 0.16, 1.6, 13], "600 K": [0.013, 0.12, 1.2, 11], "900 K": [0.0094, 0.094, 0.93, 8.2]}, "fermi_level_above_the_conduction_band_bottom_eV": {"300 K": [-0.12, -0.06, 0.0, 0.1], "600 K": [-0.31, -0.19, -0.07, 0.07], "900 K": [-0.53, -0.35, -0.17, 0.02]}, "conductivity_mass_in_electron_masses": {"300 K": [1.7, 1.7, 1.8, 2.1], "600 K": [2.2, 2.3, 2.3, 2.7], "900 K": [3.0, 3.0, 3.0, 3.4]}, "seebeck_mass_in_electron_masses": {"300 K": [2.9, 2.9, 3.0, 3.5], "600 K": [3.1, 3.1, 3.1, 3.0], "900 K": [2.9, 2.9, 2.9, 2.7]}, "highest_power_factor_over_relaxation_time_1e10_W_per_m_K2_s": {"300 K": 14, "600 K": 24, "900 K": 27}, "doping_at_that_power_factor_per_cm3": {"300 K": 6e+20, "600 K": 7e+20, "900 K": 9e+20}, "seebeck_coefficient_at_that_power_factor_microvolt_per_K": {"300 K": -123, "600 K": -176, "900 K": -190}, "gap_of_these_bands_eV": 5.64}, "structure": {"cell": {"a": 11.189}, "sites": [["Cs", "8c", 0.25, 0.25, 0.25], ["K", "4a", 0, 0, 0], ["Sm", "4b", 0.5, 0.5, 0.5], ["Cl", "24e", 0.2613, 0, 0]], "relaxed_in": "r²SCAN+rVV10", "starting_structure": "a calculated one from the Materials Project"}, "ground_state": {"method": "r²SCAN+rVV10", "program": "our DFT code", "energy_above_hull_meV_per_atom": 24, "magnetic_order_without_4f_moments": "none"}, "notes_on_the_results": {"notes": ["The bands have a gap of 5.64 eV, against a gap of 5.71 eV without spin–orbit coupling. The 4f electrons of Sm are held in the core. That leaves out their moments, which would scatter the carriers, and their levels, which may lie in the gap and trap them.", "Within 0.3 eV of their bottom, the conduction bands have minima at Γ (one valley, shared by 2 bands), at Γ (one valley, 0.13 eV higher) and at Γ (one valley, 0.29 eV higher).", "The remaining notes are on the crystal's structure and ground state.", "Another structure of this formula, one from Alexandria in space group P2_1/c, lies 15 meV per atom below the crystal."]}, "run_times": {"this_property": ["VASP, r²SCAN single point, 2 runs (10 atoms): 65 s (16 k-points, light settings) and 80 s (4×4×4 k-mesh) on 4 vCPUs (AMD EPYC).", "VASP, r²SCAN single point with band energies (10 atoms, 3×3×3 k-mesh, bands at 22 k-points): 5.2 min on 4 vCPUs (AMD EPYC).", "VASP, r²SCAN+SOC single point with band energies, 2 runs (10 atoms, 3×3×3 k-mesh): 4.0 min (bands at 10 k-points) and 25 min (bands at 34 k-points) on 16 vCPUs.", "BoltzTraP2, band interpolation and Boltzmann transport (10 atoms, 18 bands, 24 irreducible k-points): 17 s on 4 vCPUs (Intel Xeon).", "BoltzTraP2, band interpolation and search for valleys (10 atoms, 18 bands, 24 irreducible k-points): 5 s on 4 vCPUs (Intel Xeon).", "Together these used 8.3 vCPU-hours."]}}